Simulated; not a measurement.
{"formula": "ScZr3Sn2C2", "space_group": "P3m1", "property": "electron–phonon coupling and superconductivity", "method": {"name": "Harmonic phonons and their coupling to the electrons by linear response in PBEsol, with spin–orbit coupling, and then the isotropic Eliashberg equations, with an assumed μ* of 0.13, the conventional value (arXiv:cond-mat/9604124), which we take at the phonons' root mean square energy", "program": "dft", "known_error": "In our tests on 11 heavy superconductors it gave 0.4 to 3.4 times the measured transition temperatures, and typically 0.8 times."}, "notes": ["The mesh of phonons stands for a supercell 13 Å wide. The electrons' smearing of 0.4 eV, with which the phonons were calculated, can hide a weak charge-density wave. For the sums over the Fermi surface, the phonons and their coupling were interpolated onto a much denser mesh.", "A transition temperature of zero means that none was found down to 0.1 K.", "It's in PBEsol since we don't run r²SCAN's linear response with spin–orbit coupling."], "caution": "Some of these results are doubtful; see the notes after them.", "values": {"electron_phonon_coupling_lambda": 0.3, "lambda_by_the_element_that_moves": {"Sc": 0.02, "Zr": 0.11, "Sn": 0.11, "C": 0.05}, "three_lowest_branches_share_of_lambda_percent": 26, "most_strongly_coupled_share_of_the_zone_that_gives_half_of_lambda_percent": 41, "superconducting_temperature_K": 0.0, "superconducting_temperature_at_other_mu_star_K": {"0.10": 0, "0.16": 0}, "superconducting_temperature_anisotropic_K": 0.0, "sommerfeld_coefficient_with_phonon_enhancement_mJ_per_K2_per_mol_of_formula_units": 9.0, "states_of_both_spins_at_fermi_level_per_eV_per_atom": 0.37, "plasma_energy_eV": 4.0, "root_mean_square_fermi_speed_1e6_m_per_s": 0.54, "coupling_weighted_logarithmic_mean_phonon_energy_meV": 21, "coupling_weighted_root_mean_square_phonon_energy_meV": 32, "lambda_times_mean_square_phonon_energy_meV2": 310, "phonon_energy_below_which_half_of_lambda_lies_meV": 22, "highest_phonon_energy_meV": 72}, "structure": {"cell": {"a": 3.377, "c": 14.667}, "sites": [["Sc", "1a", 0, 0, 0], ["Zr", "1a", 0, 0, 0.3337], ["Zr", "1b", "1/3", "2/3", 0.5029], ["Zr", "1b", "1/3", "2/3", 0.833], ["Sn", "1a", 0, 0, 0.6684], ["Sn", "1b", "1/3", "2/3", 0.1674], ["C", "1c", "2/3", "1/3", 0.418], ["C", "1c", "2/3", "1/3", 0.9161]], "relaxed_in": "r²SCAN", "starting_structure": "a calculated one from the Open Quantum Materials Database"}, "ground_state": {"method": "r²SCAN", "program": "dft", "energy_above_hull_meV_per_atom": 24, "magnetic_order": "none"}, "notes_on_the_results": {"notes": ["The values aren't for the structure given, but for the one to which it relaxes again in PBEsol without spin–orbit coupling, where its volume is 2.7% smaller.", "With an eighth of the points on the mesh for the Fermi surface, λ comes out 3% lower. The full mesh's density of states is within 3% of the converged one. The phonons' own mesh wasn't refined. At q = (0, 0, 0.5) and q = (0.5, 0, 0.5) in the reciprocal axes of the cell that is given, where a distortion would double the primitive cell, the phonons are merely interpolated, so an instability there could be missed."]}, "run_times": {"this_property": ["PBEsol single point, 2 runs (8 atoms): 8 s (98 k-points) and 27 s (900 k-points) on 4 vCPUs (Intel Xeon).", "PBEsol relaxation (8 atoms, 288 k-points, 6 steps): 19 s on 4 vCPUs (Intel Xeon).", "PBEsol+SOC DFPT electron–phonon coupling with its ground state, Boltzmann resistivity and Eliashberg equations (8 atoms, 128 k-points, 16-point q-mesh, 3,456-point fine k- and q-mesh): 52 min on 60 vCPUs (Intel Xeon).", "Together these used 52 vCPU-hours."]}}